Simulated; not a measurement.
{"formula": "W3Pt2N", "space_group": "P4_132", "property": "plasma frequency and Fermi velocity", "method": {"name": "r²SCAN", "program": "The DFT code and BoltzTraP2 26.3.1", "known_error": "In our tests on 28 metals, its plasma frequencies missed the measured ones by 13% in the median and were mostly too high, most of all in the magnets Fe and FeSn, at 1.7 and 2.6 times the measured."}, "notes": ["BoltzTraP2 interpolated the bands from 182 irreducible k-points. The sums over the Fermi surface are at 300 K, without spin–orbit coupling. The plasma frequency is Drude's, unscreened. All electrons are taken to have one mean free path λ, which isn't calculated. Correlations that make electrons heavier are left out."], "values": {"plasma_frequency_eV": 1.47, "rms_fermi_velocity_1e5_m_per_s": 2.4, "resistivity_times_mean_free_path_1e-16_ohm_m2": 58.8}, "structure": {"cell": {"a": 6.863}, "sites": [["W", "12d", 0.125, 0.1984, 0.4484], ["Pt", "8c", 0.0549, 0.0549, 0.0549], ["N", "4a", 0.375, 0.375, 0.375]], "relaxed_in": "r²SCAN", "starting_structure": "a calculated one from the Alexandria database"}, "ground_state": {"method": "r²SCAN", "program": "dft", "energy_above_hull_meV_per_atom": 50, "magnetic_order": "none"}, "notes_on_the_results": {"notes": ["On their own k-mesh, these sums have 0.19 states per eV and atom at the Fermi level."]}, "run_times": {"this_property": ["r²SCAN single point with band energies, 7 runs (24 atoms, 128 k-points): from 18 s (bands at 19 k-points) to 3.5 min (bands at 320 k-points) on 16 vCPUs (Intel Xeon), summing to 12 min.", "BoltzTraP2, band interpolation and Boltzmann transport, 4 runs (24 atoms, 8 bands): from 1 s (19 irreducible k-points) to 2 s (182 irreducible k-points) on 4 vCPUs (AMD EPYC), summing to 5 s.", "Together these used 3.2 vCPU-hours."]}}